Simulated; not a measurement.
{"series": "A free film of a compound in the phase monoclinic (P2₁/c) with (111) faces, 5 layers of cations thick, at its crystal's own lattice, with 1 × (O added as a peroxide) on each face of the cell", "what_changes": "the compound", "about": "These values are gathered from the members' own records, and the series may have further members that aren't given here. A pair of members is compared in the methods that have both. The methods disagree on it if two put it in opposite orders, each by more than any stated margin, and it's otherwise too close to tell if one is within that margin. Signs are counted likewise. A percentage is null where the mean size is within the margin. Agreement between methods doesn't show that they're right.", "quantities": [{"quantity": "the mean surface energy of its two faces, against free O2 at 0 K, in J/m²", "methods_and_checks": ["Single points, in VASP unless another code is named, on r²SCAN+rVV10 structures that the learned potential PET-MAD searched, at 0 K with static nuclei. One-shot HSE06 is HSE06's energy and levels on r²SCAN+rVV10's orbitals, without self-consistency. It hasn't been checked against measurements. A search with twice the effort, from another seed, found a lower form, by over 0.02 J/m², in 3 of 34 films with an ending or moved ions that keep their phase. The largest gain was 0.09 J/m², or 8% of their mean surface energy. The records give the forms so found, but a film with no such start may have missed as much."], "members": [{"member": "HfO2", "r²SCAN+rVV10": 1.806, "r²SCAN": 1.601, "PBEsol": 1.47, "LDA": 1.608, "one-shot HSE06": 1.519}, {"member": "ZrO2", "r²SCAN+rVV10": 1.626, "r²SCAN": 1.438, "PBEsol": 1.332, "LDA": 1.462, "one-shot HSE06": 1.386}, {"member": "Hf0.5Zr0.5O2", "r²SCAN+rVV10": 1.711, "r²SCAN": 1.515, "PBEsol": 1.397, "LDA": 1.53, "one-shot HSE06": 1.448}], "agreement": {"margin": 0.02, "all methods": {"on_each_member's_sign": {"agree": 3, "disagree": 0}, "on_each_pair's_order": {"agree": 3, "disagree": 0}}, "r²SCAN against r²SCAN+rVV10": {"on_each_member's_sign": {"agree": 3, "disagree": 0}, "on_each_pair's_order": {"agree": 3, "disagree": 0}, "mean_difference": -0.196, "mean_absolute_difference_as_percent_of_the_mean_size": 11.5, "mean_absolute_difference_in_changes_between_members_as_percent_of_their_mean_size": 9.4}, "PBEsol against r²SCAN+rVV10": {"on_each_member's_sign": {"agree": 3, "disagree": 0}, "on_each_pair's_order": {"agree": 3, "disagree": 0}, "mean_difference": -0.315, "mean_absolute_difference_as_percent_of_the_mean_size": 18.4, "mean_absolute_difference_in_changes_between_members_as_percent_of_their_mean_size": 23.3}, "LDA against r²SCAN+rVV10": {"on_each_member's_sign": {"agree": 3, "disagree": 0}, "on_each_pair's_order": {"agree": 3, "disagree": 0}, "mean_difference": -0.181, "mean_absolute_difference_as_percent_of_the_mean_size": 10.6, "mean_absolute_difference_in_changes_between_members_as_percent_of_their_mean_size": 18.9}, "one-shot HSE06 against r²SCAN+rVV10": {"on_each_member's_sign": {"agree": 3, "disagree": 0}, "on_each_pair's_order": {"agree": 3, "disagree": 0}, "mean_difference": -0.263, "mean_absolute_difference_as_percent_of_the_mean_size": 15.4, "mean_absolute_difference_in_changes_between_members_as_percent_of_their_mean_size": 26.1}}}, {"quantity": "the film's energy over the compound's usual crystal, against free O2 at 0 K, in meV per cation", "methods_and_checks": ["Single points, in VASP unless another code is named, on r²SCAN+rVV10 structures that the learned potential PET-MAD searched, at 0 K with static nuclei. One-shot HSE06 is HSE06's energy and levels on r²SCAN+rVV10's orbitals, without self-consistency. It hasn't been checked against measurements. A search with twice the effort, from another seed, found a lower form, by over 0.02 J/m², in 3 of 34 films with an ending or moved ions that keep their phase. The largest gain was 0.09 J/m², or 8% of their mean surface energy. The records give the forms so found, but a film with no such start may have missed as much."], "members": [{"member": "HfO2", "r²SCAN+rVV10": 547.7, "r²SCAN": 485.5, "PBEsol": 446.0, "LDA": 487.6, "one-shot HSE06": 460.7}, {"member": "ZrO2", "r²SCAN+rVV10": 501.4, "r²SCAN": 443.5, "PBEsol": 410.8, "LDA": 450.8, "one-shot HSE06": 427.6}, {"member": "Hf0.5Zr0.5O2", "r²SCAN+rVV10": 523.1, "r²SCAN": 463.1, "PBEsol": 427.1, "LDA": 467.8, "one-shot HSE06": 442.6}], "agreement": {"margin": 3.0, "all methods": {"on_each_member's_sign": {"agree": 3, "disagree": 0}, "on_each_pair's_order": {"agree": 3, "disagree": 0}}, "r²SCAN against r²SCAN+rVV10": {"on_each_member's_sign": {"agree": 3, "disagree": 0}, "on_each_pair's_order": {"agree": 3, "disagree": 0}, "mean_difference": -60.0, "mean_absolute_difference_as_percent_of_the_mean_size": 11.5, "mean_absolute_difference_in_changes_between_members_as_percent_of_their_mean_size": 9.3}, "PBEsol against r²SCAN+rVV10": {"on_each_member's_sign": {"agree": 3, "disagree": 0}, "on_each_pair's_order": {"agree": 3, "disagree": 0}, "mean_difference": -96.1, "mean_absolute_difference_as_percent_of_the_mean_size": 18.3, "mean_absolute_difference_in_changes_between_members_as_percent_of_their_mean_size": 24.0}, "LDA against r²SCAN+rVV10": {"on_each_member's_sign": {"agree": 3, "disagree": 0}, "on_each_pair's_order": {"agree": 3, "disagree": 0}, "mean_difference": -55.3, "mean_absolute_difference_as_percent_of_the_mean_size": 10.6, "mean_absolute_difference_in_changes_between_members_as_percent_of_their_mean_size": 20.5}, "one-shot HSE06 against r²SCAN+rVV10": {"on_each_member's_sign": {"agree": 3, "disagree": 0}, "on_each_pair's_order": {"agree": 3, "disagree": 0}, "mean_difference": -80.4, "mean_absolute_difference_as_percent_of_the_mean_size": 15.3, "mean_absolute_difference_in_changes_between_members_as_percent_of_their_mean_size": 28.5}}}, {"quantity": "the film's gap, in eV", "methods_and_checks": ["Single points, in VASP unless another code is named, on r²SCAN+rVV10 structures that the learned potential PET-MAD searched, at 0 K with static nuclei. One-shot HSE06 is HSE06's energy and levels on r²SCAN+rVV10's orbitals, without self-consistency. The crystals' ionisation energies in HSE06, one-shot or self-consistent, against 9 from photoemission on oxides and GaN: 7% off on average (our mark is 10%), and 3 are too large in size; the changes between them are 71% off (mark 50%), and 24 of 27 go the right way. This missed our marks. A search with twice the effort, from another seed, found a lower form, by over 0.02 J/m², in 3 of 34 films with an ending or moved ions that keep their phase. The largest gain was 0.09 J/m², or 8% of their mean surface energy. The records give the forms so found, but a film with no such start may have missed as much. One-shot gaps are wider than self-consistent ones by 10% in TiO2, 32% in CeO2, and within 5% of them in our other compounds that had both."], "members": [{"member": "HfO2", "r²SCAN+rVV10": 3.82, "one-shot HSE06": 5.19}, {"member": "ZrO2", "r²SCAN+rVV10": 3.41, "one-shot HSE06": 4.77}, {"member": "Hf0.5Zr0.5O2", "r²SCAN+rVV10": 3.49, "one-shot HSE06": 4.84}], "agreement": {"margin": 0.05, "one-shot HSE06 against r²SCAN+rVV10": {"on_each_member's_sign": {"agree": 3, "disagree": 0}, "on_each_pair's_order": {"agree": 3, "disagree": 0}, "mean_difference": 1.36, "mean_absolute_difference_as_percent_of_the_mean_size": 38.1, "mean_absolute_difference_in_changes_between_members_as_percent_of_their_mean_size": 4.9}}}, {"quantity": "the crystal's ionisation energy through the film's faces, as their mean, in eV", "methods_and_checks": ["Single points, in VASP unless another code is named, on r²SCAN+rVV10 structures that the learned potential PET-MAD searched, at 0 K with static nuclei. One-shot HSE06 is HSE06's energy and levels on r²SCAN+rVV10's orbitals, without self-consistency. The crystals' ionisation energies in HSE06, one-shot or self-consistent, against 9 from photoemission on oxides and GaN: 7% off on average (our mark is 10%), and 3 are too large in size; the changes between them are 71% off (mark 50%), and 24 of 27 go the right way. This missed our marks. A search with twice the effort, from another seed, found a lower form, by over 0.02 J/m², in 3 of 34 films with an ending or moved ions that keep their phase. The largest gain was 0.09 J/m², or 8% of their mean surface energy. The records give the forms so found, but a film with no such start may have missed as much. One-shot gaps are wider than self-consistent ones by 10% in TiO2, 32% in CeO2, and within 5% of them in our other compounds that had both."], "members": [{"member": "HfO2", "r²SCAN+rVV10": 7.59, "one-shot HSE06": 8.32}, {"member": "ZrO2", "r²SCAN+rVV10": 7.45, "one-shot HSE06": 8.18}, {"member": "Hf0.5Zr0.5O2", "r²SCAN+rVV10": 7.52, "one-shot HSE06": 8.25}], "agreement": {"margin": 0.05, "one-shot HSE06 against r²SCAN+rVV10": {"on_each_member's_sign": {"agree": 3, "disagree": 0}, "on_each_pair's_order": {"agree": 3, "disagree": 0}, "mean_difference": 0.73, "mean_absolute_difference_as_percent_of_the_mean_size": 9.7, "mean_absolute_difference_in_changes_between_members_as_percent_of_their_mean_size": 0.0}}}, {"quantity": "the energy of the change from the bare film, against free O2 at 0 K, in eV for each (O added as a peroxide)", "methods_and_checks": ["Single points, in VASP unless another code is named, on r²SCAN+rVV10 structures that the learned potential PET-MAD searched, at 0 K with static nuclei. One-shot HSE06 is HSE06's energy and levels on r²SCAN+rVV10's orbitals, without self-consistency. It hasn't been checked against measurements. A search with twice the effort, from another seed, found a lower form, by over 0.02 J/m², in 3 of 34 films with an ending or moved ions that keep their phase. The largest gain was 0.09 J/m², or 8% of their mean surface energy. The records give the forms so found, but a film with no such start may have missed as much."], "members": [{"member": "HfO2", "r²SCAN+rVV10": 0.23, "r²SCAN": 0.345, "PBEsol": 0.21, "LDA": -0.11, "one-shot HSE06": 0.51}, {"member": "ZrO2", "r²SCAN+rVV10": 0.19, "r²SCAN": 0.301, "PBEsol": 0.152, "LDA": -0.177, "one-shot HSE06": 0.445}, {"member": "Hf0.5Zr0.5O2", "r²SCAN+rVV10": 0.206, "r²SCAN": 0.319, "PBEsol": 0.175, "LDA": -0.148, "one-shot HSE06": 0.47}], "agreement": {"margin": 0.03, "all methods": {"on_each_member's_sign": {"agree": 0, "disagree": 3}, "on_each_pair's_order": {"agree": 1, "disagree": 0, "too_close_to_tell": 2}}, "r²SCAN against r²SCAN+rVV10": {"on_each_member's_sign": {"agree": 3, "disagree": 0}, "on_each_pair's_order": {"agree": 1, "disagree": 0, "too_close_to_tell": 2}, "mean_difference": 0.113, "mean_absolute_difference_as_percent_of_the_mean_size": 54.2, "mean_absolute_difference_in_changes_between_members_as_percent_of_their_mean_size": null}, "PBEsol against r²SCAN+rVV10": {"on_each_member's_sign": {"agree": 3, "disagree": 0}, "on_each_pair's_order": {"agree": 1, "disagree": 0, "too_close_to_tell": 2}, "mean_difference": -0.0297, "mean_absolute_difference_as_percent_of_the_mean_size": 14.2, "mean_absolute_difference_in_changes_between_members_as_percent_of_their_mean_size": null}, "LDA against r²SCAN+rVV10": {"on_each_member's_sign": {"agree": 0, "disagree": 3}, "on_each_pair's_order": {"agree": 1, "disagree": 0, "too_close_to_tell": 2}, "mean_difference": -0.354, "mean_absolute_difference_as_percent_of_the_mean_size": 169.5, "mean_absolute_difference_in_changes_between_members_as_percent_of_their_mean_size": null}, "one-shot HSE06 against r²SCAN+rVV10": {"on_each_member's_sign": {"agree": 3, "disagree": 0}, "on_each_pair's_order": {"agree": 1, "disagree": 0, "too_close_to_tell": 2}, "mean_difference": 0.266, "mean_absolute_difference_as_percent_of_the_mean_size": 127.6, "mean_absolute_difference_in_changes_between_members_as_percent_of_their_mean_size": null}}}, {"quantity": "the mean surface stress, in N/m", "methods_and_checks": ["Single points, in VASP unless another code is named, on r²SCAN+rVV10 structures that the learned potential PET-MAD searched, at 0 K with static nuclei. One-shot HSE06 is HSE06's energy and levels on r²SCAN+rVV10's orbitals, without self-consistency. It hasn't been checked against measurements. A search with twice the effort, from another seed, found a lower form, by over 0.02 J/m², in 3 of 34 films with an ending or moved ions that keep their phase. The largest gain was 0.09 J/m², or 8% of their mean surface energy. The records give the forms so found, but a film with no such start may have missed as much."], "members": [{"member": "HfO2", "r²SCAN+rVV10": 3.26}, {"member": "ZrO2", "r²SCAN+rVV10": 2.87}, {"member": "Hf0.5Zr0.5O2", "r²SCAN+rVV10": 2.99}]}]}